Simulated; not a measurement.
{"formula": "In4SnS4", "space_group": "Pa-3", "property": "band gap", "method": {"name": "HSE06, without phonons or spin–orbit coupling, but for the values that name the coupling", "program": "dft", "known_error": "In our tests on 150 semiconductors to which it gave 1 to 4 eV, HSE06 missed the measured gap by 0.3 eV on average, and was up to about 1 eV too narrow in ionic ones."}, "notes": ["The change that spin–orbit coupling makes to the gap is from HSE06 made self-consistent with it.", "In our tests on 16 gaps under 4 eV, HSE06 with the coupling was 0.2 eV narrower than measured on average, and it can be 1 eV narrower in an ionic crystal."], "values": {"band_gap_eV": 2.19, "gap_type": "direct", "valence_top_at": "Γ", "conduction_bottom_at": "Γ", "least_direct_gap_eV": 2.19, "band_gap_with_spin_orbit_eV": 2.13, "least_direct_gap_with_spin_orbit_eV": 2.13}, "structure": {"cell": {"a": 12.416}, "sites": [["In", "8c", 0.2287, 0.2287, 0.2287], ["In", "24d", 0.0267, 0.5676, 0.7304], ["Sn", "8c", 0.0995, 0.0995, 0.0995], ["S", "8c", 0.4248, 0.4248, 0.4248], ["S", "24d", 0.073, 0.741, 0.176]], "relaxed_in": "r²SCAN+rVV10", "starting_structure": "a calculated one from the Materials Project"}, "ground_state": {"method": "r²SCAN+rVV10", "program": "dft", "energy_above_hull_meV_per_atom": 0, "band_gap_eV": 1.78, "band_gap_with_spin_orbit_eV": 1.73, "magnetic_order": "none"}, "run_times": {"this_property": ["HSE06 single point (72 atoms, 4 k-points): 42 s on 32 vCPUs (AMD EPYC).", "HSE06+SOC single point (72 atoms, 4 k-points): 4.1 min on 32 vCPUs (AMD EPYC).", "Together these used 2.6 vCPU-hours."]}}